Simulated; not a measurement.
{"formula": "KZnF3", "space_group": "Pm-3m", "property": "relaxed structure and ground state", "method": {"name": "revPBE", "program": "dft", "in_general": "The crystal is relaxed with density functional theory in a plane-wave PAW code, using revPBE, a GGA functional, with spin. DFT starts from a learned potential's guess (PET-MAD or PET-OMat) where that lies near the starting structure, and from the starting structure too where the guess goes far. A few collinear magnetic orders are tried wherever a moment survives, and the relaxation keeps the starting symmetry unless such an order lowers it. All this is at 0 K, for perfectly ordered crystals, without zero-point energy, spin–orbit coupling, a Hubbard U or long-range dispersion forces."}, "values": {"volume_Å3_per_atom": 14.72, "density_g_per_cm3": 3.64, "formation_energy_eV_per_atom": -2.437, "band_gap_eV": 3.75, "least_direct_gap_eV": 5.02, "magnetic_order": "none"}, "structure": {"cell": {"a": 4.19}, "sites": [["K", "1a", 0, 0, 0], ["Zn", "1b", 0.5, 0.5, 0.5], ["F", "3c", 0, 0.5, 0.5]], "relaxed_in": "revPBE", "starting_structure": "a measured one from the Crystallography Open Database", "before_relaxation": {"space_group": "Pm-3m", "cell": {"a": 4.05}, "sites": [["K", "1a", 0, 0, 0], ["Zn", "1b", 0.5, 0.5, 0.5], ["F", "3c", 0, 0.5, 0.5]]}}, "measured": ["Measured at an unlisted temperature: a = 4.050 Å (Wyckoff, The Structure of Crystals, second edition, 1931; COD 5910077). Cells that old were often given in kX units, and so may be 0.2% too short. The relaxed volume is 10.7% larger."], "notes_on_the_results": {"notes": ["Relaxed KZnF₃: space group Pm-3m, 5 atoms in the primitive cell, 14.72 Å³ per atom, 3.64 g/cm³", "Neighbours: K has 12 F at 2.96 Å [KF₁₂ cuboctahedron]. Zn has 6 F at 2.10 Å [ZnF₆ octahedron]. F has 2 Zn at 2.10 Å (180° apart) and 4 K at 2.96 Å. The shortest K–Zn distance is 3.63 Å.", "Formation energy: −2.437 eV per atom, from bcc K (space group Im-3m), hcp Zn (space group P6_3/mmc) and F₂ molecules.", "Magnetism: no moments survive from a start with parallel spins.", "Band gap (revPBE): 3.75 eV, indirect, from R to Γ. The least direct gap is 5.02 eV, at Γ."]}, "run_times": {"this_calculation": ["revPBE single point, 2 runs (5 atoms): 2 s (500 k-points) and 3 s (128 k-points, spin-polarised) on 4 vCPUs.", "revPBE relaxation (5 atoms, 128 k-points, 5 steps): 3 s on 4 vCPUs (AMD EPYC).", "revPBE single point with band energies, 2 runs (5 atoms, 128 k-points): 1 s (bands at 4 k-points) and 2 s (bands at 49 k-points) on 4 vCPUs.", "Together these used 44 vCPU-seconds."]}}